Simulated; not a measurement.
{"formula": "La4O4Se2S", "space_group": "Amm2", "property": "surface energy and band edges", "of": {"face": "(1 0 1)", "terminations": ["S, with O at 0.15 Å beneath it as cut", "Se, with O at 0.67 Å beneath it as cut"]}, "method": {"name": "r²SCAN on a slab", "program": "dft"}, "notes": ["The cut breaks 6.3 La–O (2.38 to 2.44 Å), 3.1 La–S (3.27 Å), 3.1 La–Se (3.20 Å) and 1.6 Se–Se (2.48 Å) bonds per nm², besides 1.6 Se–S (3.08 Å) contacts, for the two new faces together.", "The slab's two sides differ, so its energy and stress are their means, and any pair of numbers is in the order of the terminations.", "The slab is bare and stoichiometric. A learned potential (PET-OMat) chose its cut.", "The remaining notes are on the crystal's structure and ground state.", "The gap in r²SCAN is typically 20 to 30% too narrow, by our tests."], "caution": "Some of these results are doubtful; see the notes after them.", "values": {"mean_surface_energy_J_per_m2": null, "ionisation_energy_eV": null, "electron_affinity_eV": null}, "structure": {"cell": {"a": 8.497, "b": 4.082, "c": 13.141}, "sites": [["La", "2a", 0, 0, 0], ["La", "2b", 0.5, 0, 0.0249], ["La", "4c", 0.2326, 0, 0.6913], ["O", "2a", 0, 0, 0.5889], ["O", "2b", 0.5, 0, 0.6232], ["O", "4c", 0.2415, 0, 0.0948], ["Se", "4c", 0.3543, 0, 0.3633], ["S", "2a", 0, 0, 0.3149]], "relaxed_in": "r²SCAN", "starting_structure": "a calculated one, made by putting other elements into a structure from the Materials Project or the Crystallography Open Database and relaxing it with the learned potential PET-OMat", "slab": {"atoms": 55, "thickness_A": 17.8, "surface_cell": {"a": 4.08, "b": 15.65, "gamma": 90.0}}}, "ground_state": {"method": "r²SCAN", "program": "dft", "energy_above_hull_meV_per_atom": 2, "magnetic_order": "none"}, "notes_on_the_results": {"notes": ["As cut, the slab has an electric field inside, from a polar cut or from charge that passes between its sides, and it wasn't relaxed. Another termination of this face needn't have one. Such a field tilts a slab's levels, and makes its energy depend on its thickness. So its figures are unreliable, and none is given as a value."], "on_the_method": {"known_error": "None applies, since it gives no value."}}, "run_times": {"this_property": ["The learned potential PET-OMat, first guess at the structure, which DFT may not use (11 atoms): 8 s on 4 vCPUs (AMD EPYC).", "The learned potential PET-OMat, screening and relaxations of candidate slabs, 5 runs (at most 128 atoms): from 42 s (1 face) to 5.1 min (13 faces) on 16 vCPUs, summing to 9.8 min.", "r²SCAN single point, 21 runs: from 20 s (33 atoms, 15 k-points, cell with vacuum) to 12 min (110 atoms, 28 k-points, cell with vacuum) on 16 vCPUs, summing to 45 min.", "r²SCAN single point, 12 runs: from 13 s (11 atoms, 45 k-points) to 1.8 min (33 atoms, 10 k-points, cell with vacuum) on 4 vCPUs, summing to 6.9 min.", "r²SCAN relaxation in a fixed cell (44 atoms, 8 k-points, cell with vacuum, 7 steps): 89 s on 4 vCPUs (AMD EPYC 9R45).", "r²SCAN relaxation in a fixed cell, 3 runs (cell with vacuum): from 66 s (66 atoms, 8 k-points, 7 steps) to 2.0 min (88 atoms, 4 k-points, 6 steps) on 16 vCPUs (Intel Xeon), summing to 4.2 min.", "r²SCAN single point with band energies, 2 runs (cell with vacuum): 2.5 min (66 atoms, 10 k-points, bands at 21 k-points) and 4.6 min (88 atoms, 6 k-points, bands at 14 k-points) on 16 vCPUs (Intel Xeon).", "r²SCAN single point with band energies, 2 runs (11 atoms, bands at 1 k-point): 8 s (48 k-points) and 9 s (45 k-points) on 4 vCPUs (Intel Xeon).", "HSE06 single point with band energies (11 atoms, 48 k-points, bands at 1 k-point): 32 s on 16 vCPUs (AMD EPYC).", "HSE06 single point, 2 runs (cell with vacuum): 73 s (55 atoms, 2 k-points) and 78 s (44 atoms, 3 k-points) on 16 vCPUs (Intel Xeon).", "Together these used 19 vCPU-hours.", "These runs were for 8 cuts of its faces together."]}}